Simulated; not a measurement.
{"formula": "Sr3CaTe4", "space_group": "Cmmm", "property": "large polarons", "method": {"name": "r²SCAN+rVV10, by Fröhlich's model and Feynman's solution of it, from the band masses, the Born charges and the vibrations at Γ, with the response to a field in r²SCAN", "program": "dft", "known_error": "In our tests on six simple semiconductors and halides, the electrons' coupling lay within 20% of the value that follows from measurements in five (listed by Devreese, arXiv:cond-mat/0004497) and was half of it in CuCl (whose measured phonon we took from memory), and holes, edges of d or f bands and compounds of Pb, Bi or Po weren't tested."}, "notes": ["Spin–orbit coupling is left out. Where an edge is made of the levels of Te, other than s levels, it can change that carrier's mass severalfold, and the other values change with the mass.", "Masses are in electron masses, at the polar phonons' energy from each band edge, and α is the Fröhlich coupling. The model leaves out short-range forces, which can trap a carrier whatever its α.", "Here k is in the reciprocal vectors of the cell that is given.", "The remaining notes are on the crystal's structure and ground state.", "The gap in r²SCAN+rVV10 is typically 20 to 30% too narrow, by our tests.", "With spin–orbit coupling a gap in r²SCAN+rVV10 is usually too narrow, so it needn't be nearer the real one than the gap without."], "structure": {"cell": {"a": 9.32, "b": 13.178, "c": 4.659}, "sites": [["Sr", "2a", 0, 0, 0], ["Sr", "4f", 0.25, 0.25, 0.5], ["Ca", "2b", 0.5, 0, 0], ["Te", "4h", 0.2584, 0, 0.5], ["Te", "4i", 0, 0.2543, 0]], "relaxed_in": "r²SCAN+rVV10", "starting_structure": "a calculated one from the Alexandria database"}, "values": {"electron_frohlich_coupling": null, "electron_polaron_binding_meV": null, "electron_polaron_mass_m_e": null, "hole_frohlich_coupling": 1.55, "hole_polaron_binding_meV": 35, "hole_polaron_mass_m_e": 0.79, "mean_longitudinal_polar_phonon_meV": 22}, "ground_state": {"method": "r²SCAN+rVV10", "program": "dft", "energy_above_hull_meV_per_atom": 8, "magnetic_order": "none"}, "notes_on_the_results": {"notes": ["ε∞ is 5.51 and ε₀ is 10.6, and 1/ε∞ − 1/ε₀, as a mean over directions, is 0.0873. The longitudinal polar modes that screen most lie between 20 and 24 meV.", "Electrons, at the zone-boundary point k = (0, 1, 0.5): the conductivity mass is 0.36, and α uses ⟨√m⟩² = 0.39, over 2 bands. Summed over the polar modes, α is 1.35, and with a mean phonon of 22 meV the length √(ħ/2mω) is 21.0 Å. The polaron is bound by 30.5 meV, and its mass is 0.46. By direction and band, the masses run from about 0.26 to 0.83 or more, so one mass stands for them only roughly. None of these numbers for the electrons counts as a value, since in r²SCAN+rVV10 another valley at Γ, or a flat stretch of the band, lies within 0.05 eV of their edge, and the model leaves that out.", "Holes, at Γ: the conductivity mass is 0.59, and α uses ⟨√m⟩² = 0.51, over 3 bands. Summed over the polar modes, α is 1.55, and with a mean phonon of 22 meV the length √(ħ/2mω) is 18.3 Å. The polaron is bound by 35.2 meV, and its mass is 0.79. The bands' mixing, which is left out, would make the polaron heavier. By direction and band, the masses run from about 0.18 to 0.84 or more, so one mass stands for them only roughly."]}, "run_times": {"this_property": ["r²SCAN+rVV10 finite-difference Γ-point phonons with their ground state (8 atoms, 54 k-points): 38 s on 16 vCPUs (AMD EPYC).", "r²SCAN DFPT permittivity and Born charges with their ground state (8 atoms, 54 k-points, further k-points of its own for the field's response): 32 s on 16 vCPUs (AMD EPYC).", "r²SCAN+rVV10 single point with band energies, 4 runs (8 atoms, 32 k-points): from 5 s (bands at 5 k-points) to 13 s (bands at 56 k-points) on 4 vCPUs (AMD EPYC), summing to 36 s.", "Together these used 21 vCPU-minutes."]}}